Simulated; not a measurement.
{"formula": "Sr6BiAl(BO3)6", "space_group": "R-3", "property": "orbital make-up of the electronic states", "method": {"name": "r²SCAN, with Löwdin's projections of the states", "program": "our DFT code", "known_error": "In our tests on 61 crystals, our DFT code and VASP agreed within 0.05 eV on a centre and 1 point on a share nine times in ten, but another choice of orbitals often changes a share by 10 to 60% of itself, and typically moves a centre by 0.1 eV, or by 0.3 for an early metal's d and 0.7 for a metal's p."}, "notes": ["Our DFT code projects the states on free atoms' orbitals, made orthogonal by Löwdin's method, and our own script averages over energy, so counts and shares are approximate.", "A shell's centre is the mean energy of the middle 80% of its filled states, over all its element's atoms, and its marks are the means around their 10% and 90% points. Its count includes its share of the bonds, so a formally empty shell has one too.", "What a shell has below the lowest energy that is counted, as in the 2s bands of N, O and F, is left out, so its count can be short.", "Energies are from the valence-band top, and states are counted down to −12 eV, or −17 for Bi 6s. A shell may have gaps between its marks, so its centre is a mean and needn't be a level. Weight in a distant band can pull a mark far out, and the centre too.", "The shares of the highest filled and the lowest empty state are means over any states that are degenerate with them. Those within 0.3 eV can differ, since a flatter band nearby can outweigh that state.", "The rest of the states lies in shells that aren't named, such as most elements' outer s, or in no orbital, as between the atoms. Most metals' empty p shells aren't projected on, so their neighbours' counts and shares take in part of that weight.", "The empty d shell of Sr is projected on for the shares, and not for the counts.", "The d shell of Sr is wide enough to take in part of the neighbours' states, so its weight in the filled states can be too high.", "These states are calculated without spin–orbit coupling, which would split Bi 6p.", "The remaining notes are on the crystal's structure and ground state.", "With spin–orbit coupling a gap in r²SCAN is usually too narrow, so it needn't be nearer the real one than the gap without."], "values": {"filled_shells": {"Bi 6s": {"electrons_per_atom": 1.9, "centre_eV": -7.92, "lower_mark_eV": -9.8, "upper_mark_eV": -0.2}, "Bi 6p": {"electrons_per_atom": 1.2, "centre_eV": -4.39, "lower_mark_eV": -6.1, "upper_mark_eV": -2.2}, "Al 3p": {"electrons_per_atom": 0.8, "centre_eV": -5.38, "lower_mark_eV": -6.8, "upper_mark_eV": -2.2}, "B 2p": {"electrons_per_atom": 1.1, "centre_eV": -4.52, "lower_mark_eV": -5.7, "upper_mark_eV": -3.1}, "O 2p": {"electrons_per_atom": 5.1, "centre_eV": -2.83, "lower_mark_eV": -5.7, "upper_mark_eV": -0.8}}, "shares_within_0.3_eV_of_the_valence_band_top_percent": {"O 2p": 77, "Bi 6s": 15, "Sr 4d": 2, "B 2p": 1, "the rest": 4}, "shares_within_0.3_eV_of_the_conduction_band_bottom_percent": {"Bi 6p": 52, "O 2p": 15, "Sr 4d": 10, "B 2p": 8, "the rest": 16}, "shares_of_the_highest_filled_state_percent": {"O 2p": 79, "Bi 6s": 15, "Sr 4d": 1, "B 2p": 1, "the rest": 3}, "shares_of_the_lowest_empty_state_percent": {"Bi 6p": 49, "Sr 4d": 14, "O 2p": 13, "B 2p": 10, "the rest": 13}}, "structure": {"cell": {"a": 12.234, "c": 9.146}, "sites": [["Sr", "18f", 0.0419, 0.472, 0.3039], ["Bi", "3a", 0, 0, 0], ["Al", "3b", 0, 0, 0.5], ["B", "18f", 0.0572, 0.1914, 0.2471], ["O", "18f", 0.0073, 0.2619, 0.1965], ["O", "18f", 0.0322, 0.866, 0.1572], ["O", "18f", 0.0386, 0.1485, 0.3896]], "relaxed_in": "r²SCAN", "starting_structure": "a calculated one from the Materials Cloud three-dimensional crystals database, as copied in the data set Massive Atomic Diversity"}, "ground_state": {"method": "r²SCAN", "program": "our DFT code", "energy_above_hull_meV_per_atom": 0, "magnetic_order": "none"}, "notes_on_the_results": {"notes": ["The remaining notes are on the crystal's structure and ground state.", "Without spin–orbit coupling, a wide gap in r²SCAN of an oxide of Bi is typically within about 10% of the measured edge of absorption."]}, "run_times": {"this_property": ["Our DFT code, r²SCAN single point with density of states, 2 runs (32 atoms, 4×4×4 k-mesh, 8×8×8 k-mesh for the density of states): 40 to 41 s each on 16 vCPUs (AMD EPYC).", "Of these, the runs added for the analysis of the shells (methods run: r²SCAN) used 11 vCPU-minutes.", "Of these, the runs added for the analysis of the band edges (methods run: r²SCAN) used 11 vCPU-minutes.", "A calculation may also rest on runs that weren't added for it."]}}